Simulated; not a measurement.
{"material": "amorphous Ta₈₇Ti₁₃ oxide", "nominal_atomic_percent": {"O": 70.89, "Ta": 25.33, "Ti": 3.78}, "how_its_cells_were_made": "The learned potential PET-MAD-S 1.6 cooled 6 melts of about 102 atoms (starting temperature 4000 to 4500 K) at 88 to 99 K/ps, with its pressure corrected to DFT's, to 45% of their starting temperature, and then to 300 K in a few ps. VASP, in r²SCAN+rVV10 without spin, then relaxed each glass's atoms and volume at 0 K. Springs kept the hot anions from pairing. So fast a quench leaves more disorder than a real glass has, and the composition may really crystallise or unmix.", "cell": "Number 6 of 6. One cell's values scatter about the glass's.", "atoms_in_the_cell": {"O": 73, "Ta": 26, "Ti": 4}, "structure": {"method": "A learned potential's quench, last relaxed in r²SCAN+rVV10 by our DFT code.", "cubic_cell_side_angstrom": 11.238, "positions_angstrom": {"O": [[7.16, 11.0, 9.12], [7.79, 6.06, 0.94], [2.49, 10.42, 4.87], [4.07, 6.09, 4.46], [0.21, 9.82, 5.65], [7.85, 0.64, 2.68], [3.39, 7.98, 2.61], [9.34, 3.52, 7.57], [1.62, 6.28, 1.46], [2.74, 4.1, 3.04], [9.43, 3.97, 4.91], [1.89, 10.36, 10.61], [1.15, 7.71, 9.68], [4.4, 0.27, 9.83], [9.89, 6.42, 8.88], [4.96, 9.63, 7.11], [8.77, 2.07, 0.75], [5.57, 6.15, 7.11], [3.87, 4.04, 7.26], [9.1, 8.59, 5.68], [0.48, 0.65, 8.79], [4.95, 10.25, 0.98], [1.05, 3.01, 7.74], [0.2, 3.68, 2.8], [6.19, 5.52, 2.9], [10.56, 6.3, 5.63], [4.1, 5.61, 1.26], [3.34, 2.27, 1.25], [0.28, 8.65, 3.51], [6.04, 10.14, 3.61], [10.32, 11.03, 11.05], [3.06, 0.92, 7.37], [6.01, 1.33, 0.22], [5.67, 7.7, 0.97], [4.63, 3.5, 9.81], [6.7, 3.6, 7.79], [10.65, 10.8, 2.19], [5.92, 7.83, 3.56], [1.54, 1.31, 3.68], [10.46, 6.27, 0.54], [1.22, 4.18, 5.37], [1.75, 5.82, 7.78], [2.52, 1.85, 9.99], [10.35, 0.31, 4.41], [10.81, 3.16, 9.99], [0.15, 8.53, 0.8], [8.12, 3.66, 2.6], [6.3, 8.02, 5.85], [0.68, 1.71, 0.97], [10.06, 1.12, 6.77], [8.47, 9.13, 2.78], [8.28, 5.67, 6.71], [7.89, 6.76, 4.26], [1.15, 6.36, 3.86], [7.76, 10.41, 0.23], [5.76, 5.82, 9.9], [2.21, 7.79, 5.97], [5.85, 2.01, 3.1], [7.49, 1.97, 5.48], [6.54, 4.5, 5.22], [7.66, 7.93, 8.02], [1.85, 10.39, 2.19], [10.02, 6.01, 2.99], [9.39, 8.76, 10.2], [7.85, 10.63, 5.24], [2.39, 9.77, 7.84], [4.97, 0.55, 5.42], [5.7, 8.89, 9.66], [11.23, 7.95, 7.26], [9.33, 1.25, 9.41], [3.84, 7.52, 8.37], [6.16, 3.85, 0.78], [9.51, 10.12, 7.87]], "Ta": [[5.85, 5.81, 0.56], [6.5, 0.75, 4.37], [5.91, 10.52, 10.55], [1.73, 2.57, 2.38], [0.74, 10.67, 3.81], [5.3, 4.6, 8.34], [2.02, 7.75, 7.99], [5.88, 6.24, 4.89], [8.92, 10.56, 9.58], [4.2, 2.04, 10.84], [5.69, 8.05, 7.85], [10.6, 2.31, 8.17], [10.63, 7.38, 10.33], [3.0, 5.94, 2.77], [0.49, 7.82, 5.31], [2.21, 0.19, 9.07], [8.08, 5.53, 2.69], [10.35, 1.79, 11.11], [9.7, 10.68, 5.98], [4.96, 8.86, 2.26], [7.01, 2.39, 1.62], [9.23, 7.13, 7.22], [3.6, 10.75, 6.33], [7.48, 8.79, 4.41], [11.02, 4.78, 4.32], [7.99, 3.7, 6.2]], "Ti": [[0.75, 10.26, 0.8], [0.16, 7.07, 2.06], [8.83, 10.62, 1.8], [2.07, 4.27, 6.99]]}}, "density": {"method": "The volume that VASP's r²SCAN+rVV10 gave after the learned potential's quench.", "known_error": "It was 4% from the measured density (root mean square) in 45 oxide glasses and dense films.", "g_per_cm3": 7.09}, "thermal_conductivity": {"method": "Calculated by the harmonic theory of Allen and Feldman, in r²SCAN+rVV10 without spin, by our plane-wave PAW DFT code. That relaxed the cell's atoms again at its volume, to 0.003 eV/Å, and found its force constants by perturbation theory, at 500 eV and Γ. They were interpolated to 4×4×4 wavevectors, with the long-ranged forces of the Born charges. A mode's diffusivity sums its couplings to the others by the heat flux, and we gave that sum's delta function a Gaussian's standard deviation of 1.1 meV, which is four spacings of the lower half of the modes. The modes have Bose–Einstein statistics, and the structure is frozen at every temperature. Anharmonicity, the long free paths of sound waves, any electrons' heat and a film's interfaces are left out.", "known_error": "It usually reads low, and it failed its check on films. For about 55 bulk oxide glasses at room temperature, it gave a median 0.8 of the measured value, and 0.65 to 1.1 for eight in ten. About a quarter of those were measured as diffusivities, which we multiplied by our own heat capacities. For 19 oxide and nitride films the median was 0.8 too, but that range was 0.5 to 1.6, and it predicted the changes between one laboratory's films no better than assuming none. In–Zn and In–Ga–Zn oxides read 0.45 to 0.75, and no oxide of Hf or Zr could be checked. Other temperatures are nearly unchecked, and the cold values can be much lower still, as Si₃N₄'s was at 100 K.", "at_300_k_w_per_m_k": 0.677, "along_x_y_and_z_at_300_k_w_per_m_k": [0.666, 0.659, 0.705], "by_temperature_w_per_m_k": {"100 K": 0.355, "150 K": 0.475, "200 K": 0.563, "250 K": 0.628, "300 K": 0.677, "400 K": 0.74, "500 K": 0.778, "600 K": 0.801}}, "dielectric_response": {"method": "Perturbation theory in r²SCAN+rVV10 by our DFT code, on a shifted 2×2×2 mesh, with the ions' part from the harmonic modes at Γ. One soft mode can dominate that part in a cell.", "known_error": "These weren't themselves checked against measurements. In 356 oxide cells both constants were a median 2% above those of a method in VASP, whose static constant erred by about 25% against measured oxides. That one was 1.6 to 1.8 times too high for five of nine films with much La or Zr, and only 0.4 to 0.6 of the four highest measured constants, those of Nb₂O₅, SrTa₂O₆, LaLuO₃ and a bismuth borate.", "electronic_dielectric_constant": 4.4, "static_dielectric_constant": 19.6, "mean_born_charges_e": {"O": -2.52, "Ta": 6.33, "Ti": 4.83}}, "run_times": ["r²SCAN+rVV10 relaxation, perturbation theory with a field and Allen–Feldman sums in our DFT code (103 atoms): 641 s on 16 vCPUs (AMD EPYC)."]}